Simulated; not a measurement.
{"formula": "LiWSbO6", "space_group": "Pbcn", "property": "band gap", "method": {"name": "HSE06, without phonons or spin–orbit coupling, but for the values that name the coupling", "program": "dft"}, "notes": ["The change that spin–orbit coupling makes to the gap is from HSE06 made self-consistent with it."], "structure": {"cell": {"a": 4.683, "b": 17.485, "c": 4.992}, "sites": [["Li", "4c", 0, 0.0492, 0.25], ["W", "4c", 0, 0.3987, 0.25], ["Sb", "4c", 0, 0.7184, 0.25], ["O", "8d", 0.2047, 0.3646, 0.5584], ["O", "8d", 0.2431, 0.2933, 0.0777], ["O", "8d", 0.2475, 0.0415, 0.6047]], "relaxed_in": "r²SCAN", "starting_structure": "a calculated one from the Materials Project"}, "values": {"band_gap_eV": 4.23, "gap_type": "direct", "valence_top_at": "Γ", "conduction_bottom_at": "Γ", "least_direct_gap_eV": 4.23, "band_gap_with_spin_orbit_eV": 4.22, "least_direct_gap_with_spin_orbit_eV": 4.22}, "ground_state": {"method": "r²SCAN", "program": "dft", "energy_above_hull_meV_per_atom": 0, "band_gap_eV": 3.27, "band_gap_with_spin_orbit_eV": 3.27, "magnetic_order": "none"}, "notes_on_the_results": {"on_the_method": {"known_error": "In our tests on 35 oxides of early transition metals to which it gave over 4 eV, HSE06's gap was always wider than the measured one, mostly an edge of absorption, by 1.0 eV on average."}}, "run_times": {"this_property": ["HSE06 single point with band energies (36 atoms, 18 k-points, bands at 6 k-points): 34 s on 16 vCPUs (AMD EPYC).", "HSE06 single point (36 atoms, 12 k-points): 16 s on 16 vCPUs (AMD EPYC).", "HSE06+SOC single point (36 atoms, 12 k-points): 60 s on 32 vCPUs (AMD EPYC).", "Together these used 45 vCPU-minutes."]}}